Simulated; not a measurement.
{"formula": "As2O5", "space_group": "P2_12_12_1", "property": "Bader charges", "method": {"name": "r²SCAN, with Bader's analysis of the density", "program": "our DFT code", "known_error": "In our tests on over 100 crystals, our DFT code's and VASP's mean charges of an element differed by 0.01 e in the median, and by about 0.3 e at most, in perchlorates, where our DFT code's match a calculation with all the electrons."}, "notes": ["Sites are numbered by element in the order of the structure's list, and are given only where an element's atoms differ by 0.05 e or more.", "A Bader charge is not an oxidation state: in a salt it's usually smaller, and in an alloy it also counts how the atoms share the space.", "Our own script averages the atoms' charges, and gives any maximum of the density on a bond between two like atoms of a non-metal or metalloid to those atoms.", "The remaining notes are on the crystal's structure and ground state.", "The gap in r²SCAN is typically 20 to 30% too narrow, by our tests."], "structure": {"cell": {"a": 4.643, "b": 8.49, "c": 8.692}, "sites": [["As", "4a", 0.1156, 0.0326, 0.284], ["As", "4a", 0.1221, 0.6528, 0.902], ["O", "4a", 0.0492, 0.0049, 0.4748], ["O", "4a", 0.0965, 0.3161, 0.5408], ["O", "4a", 0.1392, 0.1088, 0.7538], ["O", "4a", 0.1755, 0.52, 0.3306], ["O", "4a", 0.2109, 0.2233, 0.2525]], "relaxed_in": "r²SCAN", "starting_structure": "a measured one from the Crystallography Open Database"}, "values": {"mean_charges_e": {"As": 2.93, "O": -1.17}, "charges_of_unlike_sites_e": {"As1": 2.89, "As2": 2.97, "O1": -1.17, "O2": -1.22, "O3": -1.16, "O4": -1.16, "O5": -1.16}, "mean_basin_volumes_Å3": {"As": 6.5, "O": 13.8}}, "ground_state": {"method": "r²SCAN", "program": "our DFT code", "energy_above_hull_meV_per_atom": 0, "magnetic_order": "none"}, "notes_on_the_results": {"notes": ["The basins leave out 4% of the cell, where the density is under 0.001 electrons per bohr³."]}, "run_times": {"this_property": ["Our DFT code, r²SCAN single point with Bader charges (28 atoms, 108 k-points): 19 s on 16 vCPUs (AMD EPYC)."]}}